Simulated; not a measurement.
{"material": "amorphous Hf₅₁Zr₂₄La₁₈Y₇ oxide", "family": "amorphous high-κ oxides", "design": {"base": "Hf", "second": "Y", "second_percent": 7, "third": "Zr", "third_percent": 24, "fourth": "La", "fourth_percent": 18, "nitrogen": 0}, "nominal_atomic_percent": {"Hf": 17.74, "La": 6.26, "O": 65.22, "Y": 2.43, "Zr": 8.35}, "method": "One cell of this glass, which learned potentials quenched from the melt and DFT then relaxed. One cell's values scatter about the glass's. Springs kept the hot anions from pairing. So fast a quench leaves more disorder than a real glass has, and the composition may really crystallise or unmix. VASP then calculated the cells in r²SCAN+rVV10 at one k-point, without spin. A cell counts as relaxed if no force is over 0.15 eV/Å. A learned potential proposes how the ions follow a strain or a field, and directions in which it slides are pinned. That can leave one cell's modulus a fifth too high. The moduli are Voigt's averages, an upper bound. Neighbours are counted within 1.32 times the cation's usual distance to its three nearest anions, and their means are over the cations. The mean bond length averages each kind of bond's median. The formation energy is from the elements' crystals and molecules, whose runs had their own cutoff and k-meshes, with no correction. The electrons' responses are plain r²SCAN's. The spectrum is of independent electrons on a finer mesh, with the empty bands raised by HSE06's shift. Tauc's line is fitted where α is 30,000 to 200,000 per cm, and no gap is given where it ends well below the cells' lowest transitions. The index is at 633 nm, from ε∞ in a finite field, with that spectrum's dispersion.", "check_against_measurements": {"summary": "Against measurements on dense films and bulk glasses of oxides and oxynitrides, this method's mean error, and its root-mean-square error in a change, were: density 1% low and 5% (45 cases); Young's modulus 18% low and 21% (29 cases); index 1% high and 3% (34 cases); dielectric constant κ 3% low and 37% (76 cases); Tauc gap 13% low and 23% (31 cases, and 1 with no value). Over amorphous materials of all sorts, they were 1% high and 2% for 50 bond lengths, and 1% high and 13% for 53 coordination numbers. No formation energy or thermal conductivity was compared.", "properties": {"density": {"bar": "met", "least_change_taken_as_resolved": "12%"}, "Young's modulus": {"bar": "missed, with an error in a change of 21% (23% among films), against a bar of 11% and 64% for predicting no change", "least_change_taken_as_resolved": "26%"}, "refractive index": {"bar": "missed, with an error in a change of 4.1% among films, against a bar of 3.5% and 19% for predicting no change", "least_change_taken_as_resolved": "7%"}, "dielectric constant κ": {"bar": "missed, with an error in a change of 37% (45% among films), against a bar of 15% and 90% for predicting no change", "least_change_taken_as_resolved": "57%"}, "Tauc gap": {"bar": "missed, with an error in a change of 23%, against a bar of 9% and 39% for predicting no change", "least_change_taken_as_resolved": "26%"}, "mean bond length": {"bar": "missed, with an error in a change of 2.7% among films, against a bar of 2% and 22% for predicting no change", "least_change_taken_as_resolved": "4%"}, "mean coordination number": {"bar": "missed, with an error in a change of 13% (15% among films), against a bar of 10% and 69% for predicting no change", "least_change_taken_as_resolved": "17%"}}}, "atoms_in_the_cell": {"Hf": 18, "La": 6, "O": 66, "Y": 2, "Zr": 9}, "density_g_per_cm3": 7.605, "youngs_modulus_gpa": 116.159, "mean_coordination": 6.714, "mean_bond_length_angstrom": 2.197, "formation_energy_ev_per_atom": -3.737, "static_dielectric_constant": 22.17, "refractive_index": 2.099, "tauc_gap_ev": 5.399, "bulk_modulus_gpa": 133.397, "shear_modulus_gpa": 42.867, "electronic_dielectric_constant": 4.274, "hse06_gap_between_levels_at_gamma_ev": 5.291, "failures": [], "structure_from_the_learned_potential": {"cubic_cell_side_angstrom": 11.057, "positions_angstrom": {"Hf": [[2.089, 7.068, 9.561], [7.926, 3.324, 6.546], [8.887, 9.103, 3.078], [6.66, 0.696, 0.598], [7.536, 6.725, 5.757], [10.533, 3.692, 4.811], [6.774, 6.763, 1.429], [1.172, 6.996, 2.487], [2.342, 8.912, 4.912], [10.122, 4.536, 1.646], [6.927, 4.016, 2.899], [2.962, 1.079, 0.325], [5.055, 2.75, 5.371], [5.224, 1.202, 8.546], [1.937, 5.944, 6.109], [6.043, 10.111, 5.391], [10.271, 5.087, 8.303], [10.383, 1.431, 10.856]], "La": [[1.583, 10.373, 8.801], [4.734, 6.339, 3.968], [10.205, 8.071, 10.9], [8.567, 1.23, 3.453], [8.353, 10.683, 8.566], [3.892, 8.804, 0.683]], "O": [[6.142, 2.738, 7.378], [2.232, 1.229, 2.259], [1.774, 10.876, 4.34], [0.575, 8.315, 9.072], [10.435, 10.855, 9.737], [5.283, 7.765, 2.259], [1.224, 4.046, 5.817], [5.553, 4.99, 1.474], [7.013, 2.292, 1.821], [7.688, 10.242, 4.352], [7.142, 5.967, 3.556], [9.083, 3.653, 3.222], [3.946, 1.561, 6.913], [9.785, 10.129, 6.69], [8.743, 3.532, 8.432], [6.067, 7.402, 10.744], [0.879, 7.383, 4.737], [5.033, 3.949, 3.71], [3.229, 5.449, 10.447], [6.242, 10.926, 7.201], [10.463, 0.91, 1.652], [3.408, 3.385, 8.913], [9.378, 1.984, 5.92], [8.03, 4.858, 1.065], [0.688, 3.654, 8.396], [4.158, 9.817, 4.648], [5.497, 0.895, 4.462], [3.259, 2.226, 4.433], [7.88, 10.665, 1.737], [6.199, 6.991, 7.577], [4.638, 0.247, 1.439], [8.324, 1.499, 10.455], [3.719, 4.279, 6.158], [6.285, 4.928, 9.579], [0.956, 3.943, 1.115], [0.239, 6.421, 7.092], [7.112, 2.849, 4.697], [9.893, 3.456, 10.911], [8.794, 7.329, 7.249], [2.688, 5.78, 2.992], [3.621, 0.521, 9.56], [6.269, 10.967, 9.84], [9.132, 7.797, 4.672], [1.84, 7.435, 0.603], [5.875, 2.472, 10.334], [1.846, 10.437, 0.518], [0.493, 5.674, 9.854], [8.341, 8.723, 9.614], [3.357, 7.291, 5.574], [6.265, 8.098, 5.214], [1.16, 1.166, 7.121], [10.267, 10.483, 3.931], [0.307, 4.832, 3.401], [9.338, 4.774, 6.166], [0.184, 1.957, 4.209], [3.25, 8.656, 9.555], [1.285, 1.851, 10.372], [8.316, 7.938, 1.58], [10.533, 6.417, 1.521], [2.804, 6.11, 7.886], [3.357, 3.064, 0.742], [10.727, 8.952, 2.029], [1.13, 9.453, 6.426], [6.57, 4.953, 6.123], [2.229, 8.809, 2.863], [8.876, 5.829, 9.635]], "Y": [[4.931, 5.192, 7.752], [2.275, 3.572, 2.859]], "Zr": [[1.652, 3.967, 10.25], [3.694, 0.51, 3.574], [10.394, 8.183, 6.263], [4.751, 4.221, 10.905], [7.311, 7.071, 9.176], [0.039, 0.402, 5.657], [7.894, 3.639, 10.285], [2.36, 2.832, 7.207], [0.783, 10.654, 2.437]]}}, "structure_relaxed_by_dft": {"cubic_cell_side_angstrom": 11.003, "positions_angstrom": {"Hf": [[2.047, 6.99, 9.404], [7.871, 3.253, 6.499], [9.007, 8.843, 3.342], [6.501, 0.783, 0.492], [7.608, 6.57, 5.859], [10.429, 3.645, 4.732], [6.787, 6.816, 1.481], [1.163, 7.021, 2.487], [2.38, 8.89, 4.927], [10.077, 4.575, 1.612], [6.915, 4.03, 2.863], [2.886, 1.08, 0.319], [5.043, 2.754, 5.31], [5.126, 1.238, 8.464], [2.001, 5.847, 5.854], [6.07, 10.034, 5.325], [10.155, 5.149, 8.282], [10.255, 1.375, 10.802]], "La": [[1.531, 10.341, 8.756], [4.812, 6.356, 4.039], [10.158, 8.193, 10.896], [8.471, 1.148, 3.279], [8.243, 10.633, 8.532], [3.884, 8.742, 0.647]], "O": [[6.072, 2.741, 7.314], [2.2, 1.244, 2.252], [1.784, 10.837, 4.352], [0.438, 8.163, 8.759], [10.354, 10.679, 9.777], [5.274, 7.793, 2.305], [1.239, 3.926, 5.636], [5.504, 5.071, 1.491], [6.957, 2.439, 1.611], [7.676, 10.108, 4.187], [7.196, 5.974, 3.543], [9.046, 3.576, 3.121], [3.892, 1.546, 6.813], [9.718, 10.022, 6.734], [8.661, 3.639, 8.368], [6.034, 7.41, 10.739], [0.908, 7.422, 4.763], [5.011, 3.954, 3.661], [3.241, 5.455, 10.298], [6.242, 10.922, 7.091], [10.387, 0.85, 1.642], [3.371, 3.344, 8.832], [9.326, 1.906, 5.963], [7.987, 4.928, 1.1], [0.644, 3.652, 8.314], [4.193, 9.779, 4.659], [5.536, 0.884, 4.368], [3.275, 2.202, 4.369], [7.772, 10.788, 1.527], [6.254, 6.905, 7.557], [4.574, 0.258, 1.39], [8.258, 1.529, 10.231], [3.693, 4.269, 6.076], [6.25, 4.944, 9.556], [1.005, 4.048, 1.112], [0.31, 6.174, 6.921], [7.108, 2.83, 4.624], [9.839, 3.412, 10.907], [8.907, 6.955, 7.455], [2.593, 5.775, 3.409], [3.522, 0.538, 9.485], [6.144, 10.916, 9.715], [9.219, 7.661, 4.926], [1.873, 7.361, 0.597], [5.777, 2.495, 10.189], [1.789, 10.369, 0.525], [0.474, 5.652, 9.802], [8.298, 8.667, 9.592], [3.422, 7.318, 5.63], [6.396, 8.034, 5.268], [1.118, 1.155, 7.112], [10.21, 10.415, 3.943], [0.236, 4.859, 3.372], [9.156, 4.741, 5.972], [0.105, 1.885, 4.142], [3.134, 8.625, 9.444], [1.196, 1.841, 10.337], [8.307, 8.041, 1.665], [10.48, 6.462, 1.492], [2.759, 6.048, 7.757], [3.321, 3.063, 0.71], [10.817, 8.797, 2.204], [1.173, 9.458, 6.452], [6.441, 4.893, 6.034], [2.333, 8.785, 2.861], [8.842, 5.769, 9.791]], "Y": [[4.864, 5.168, 7.718], [2.271, 3.584, 2.901]], "Zr": [[1.626, 3.932, 10.161], [3.719, 0.486, 3.53], [10.543, 8.079, 6.548], [4.726, 4.246, 10.882], [7.303, 6.975, 9.203], [10.966, 0.398, 5.665], [7.853, 3.67, 10.272], [2.293, 2.823, 7.127], [0.802, 10.636, 2.486]]}}, "run_times": ["melt and quench on the learned potential PET-MAD-S 1.6 (with VASP's single points, to correct its pressure), 6 runs (98 to 103 atoms): 4,274 to 8,257 s each on 4 vCPUs (AMD EPYC, Intel Xeon).", "r²SCAN+rVV10 relaxation in VASP, 6 runs (98 to 103 atoms): 377 to 4,743 s each on 16 vCPUs (AMD EPYC, Intel Xeon).", "r²SCAN response to a field in VASP, 4 runs (98 to 103 atoms): 2,362 to 3,726 s each on 16 vCPUs (AMD EPYC, Intel Xeon).", "r²SCAN+rVV10 force constants in VASP, 4 runs (98 to 103 atoms): 761 to 1,417 s each on 16 vCPUs (AMD EPYC, Intel Xeon).", "r²SCAN+rVV10 elastic constants in VASP, 6 runs (98 to 103 atoms): 1,256 to 1,651 s each on 16 vCPUs (AMD EPYC, Intel Xeon).", "HSE06 levels in VASP, 4 runs (98 to 103 atoms): 306 to 360 s each on 16 vCPUs (AMD EPYC, Intel Xeon).", "r²SCAN optical spectrum in VASP, 4 runs (98 to 103 atoms): 816 to 1,203 s each on 16 vCPUs (AMD EPYC, Intel Xeon)."]}